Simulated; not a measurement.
{"formula": "GeF4", "space_group": "I-43m", "property": "refractive index and optical absorption", "method": {"name": "r²SCAN+rVV10 by independent particles, moved to HSE06's gap, without excitons, local fields, phonons or spin–orbit coupling", "program": "dft", "known_error": "In our tests on three crystals of molecules or rare-gas atoms the refractive index was 6 to 9% too high, partly because their relaxed cells are denser than the measured ones."}, "notes": ["The onsets rest on HSE06's gap, which is too narrow in such crystals, and leave out excitons, which lower a real edge and so take back much of that error, or reverse it. In our two tests, that gap lay 0.3 and 0.4 eV above the measured edge of absorption.", "The remaining notes are on the crystal's structure and ground state.", "A real form can lie above another if it is made at high pressure or temperature. DFT can also misrank two forms, as r²SCAN puts rutile above anatase, and hcp Co above bcc.", "In a crystal of molecules, the gap in r²SCAN+rVV10 was typically 35 to 45% narrower than by G₀W₀ in our tests."], "values": {"refractive_index_at_long_wavelengths": 1.39, "electronic_permittivity": 1.93, "refractive_index_at_589_nm": 1.4, "abbe_number": 88, "onset_of_direct_absorption_at_1_per_μm_eV": 8.26, "onset_above_band_gap_eV": 0.31, "onset_of_direct_absorption_at_10_per_μm_eV": 8.43, "direct_absorption_at_589_nm_per_μm": 0, "efficiency_of_an_ideal_solar_cell_0.5_μm_thick_by_direct_absorption_percent": 0.0}, "structure": {"cell": {"a": 5.271}, "sites": [["Ge", "2a", 0, 0, 0], ["F", "8c", 0.1852, 0.1852, 0.1852]], "relaxed_in": "r²SCAN+rVV10", "starting_structure": "a measured one from the Crystallography Open Database"}, "ground_state": {"method": "r²SCAN+rVV10", "program": "dft", "energy_above_hull_meV_per_atom": 25, "magnetic_order": "none"}, "notes_on_the_results": {"notes": ["Every transition is moved up by 1.57 eV, which makes the least direct gap 8.26 eV, as in HSE06. The band gap in HSE06 is 7.94 eV, and without phonons nothing is absorbed between the two.", "The transition across r²SCAN+rVV10's least direct gap, at Γ, is allowed: its Kane energy 2|p|²/m is 6.24 eV, as a mean over polarisations. That is summed over the 3 transitions within about 0.03 eV of the lowest.", "Up to 15 eV, the mean ε₂, smoothed by 0.1 eV, has peaks of 1.5 at 10.3 eV, 1.3 at 12.7 eV and 1.2 at 13.6 eV.", "The remaining notes are on the crystal's structure and ground state.", "Its volume ends 11% smaller than in the measured structure from which it began. The calculation leaves out thermal and zero-point expansion.", "The crystal lies 25 meV per atom above another structure of this formula, one from our own calculations in space group Cmce, whose strongest bonds, judged by their lengths, form layers."]}, "run_times": {"this_property": ["HSE06 single point (5 atoms, 4×4×4 k-mesh): 4 s on 16 vCPUs (AMD EPYC).", "r²SCAN+rVV10 single point with independent-particle optics (5 atoms, 6×6×6 k-mesh, 40 bands, k·p interpolation between the k-points): 16 s on 4 vCPUs (AMD EPYC).", "r²SCAN+rVV10 single point with independent-particle optics (5 atoms, 6×6×6 k-mesh, 1 k-point for the optics, 13 empty bands): 6 s on 4 vCPUs (AMD EPYC).", "Together these used 2.5 vCPU-minutes."]}}